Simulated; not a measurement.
{"formula": "MgZrN2", "space_group": "R-3m", "property": "point defect", "of": {"defect": "Li on Mg's site"}, "method": {"name": "HSE06 supercell at one k-point, with the atoms held where r²SCAN left them after a search in PBEsol, and corrected for its size", "program": "VASP 6.6.1, with our DFT code for the band gap and the permittivities, and pydefect 0.10.1 for the correction"}, "notes": ["Charges from +1 to −1 were calculated, in a supercell of 60 atoms whose images lie 9.6 Å apart. There, at one mean-value k-point, away from Γ, VASP relaxed nine defect structures with PBEsol, and then, with r²SCAN, the best at each charge that the defect held. A relaxation stops, often at its first step in the second functional, once it is predicted to gain under 4 meV more in the first or 8 meV in the second, and that gain is counted. One that runs out of steps may have up to 50 meV left. The size correction (after Kumagai and Oba) uses a static permittivity of 24 to 62 by axis.", "Only the nearest neighbours are listed, so longer bonds may be left out.", "A shallow level's depth isn't the hybrid's own, since the model takes its mass and permittivity from the study in r²SCAN.", "The remaining notes are on the crystal's structure and ground state.", "The gap in r²SCAN is typically 20 to 30% too narrow, by our tests."], "caution": "Some of these results are doubtful; see the notes after them.", "values": {"host_band_gap_eV": 2.04, "stable_charges": [0, -1], "transition_levels": [{"charges": "0/-1", "above_valence_band_eV": 0.0, "below_conduction_band_eV": 2.04, "kind": "shallow acceptor"}]}, "structure": {"cell": {"a": 3.214, "c": 15.383}, "sites": [["Mg", "3a", 0, 0, 0], ["Zr", "3b", 0, 0, 0.5], ["N", "6c", 0, 0, 0.2461]], "relaxed_in": "r²SCAN", "starting_structure": "a calculated one from the Alexandria database"}, "ground_state": {"method": "r²SCAN", "program": "our DFT code", "energy_above_hull_meV_per_atom": 11, "magnetic_order": "none"}, "notes_on_the_results": {"notes": ["VASP then ran HSE06 on two of the defect's structures and on the perfect cell, with the atoms held. Those are the states that were stable in r²SCAN or might become so, and the hybrid hasn't tested any other charge. The valence-band top is the perfect cell's highest level, moved by r²SCAN's step from its k-point to the true top, and the gap of 2.0 eV is HSE06's by our DFT code.", "As the Fermi level rises through the gap, the defect's charge goes from 0 to −1. (0/−1) is shallow: no deeper state of its hole was found, and a hydrogen-like model with a calculated band mass of 0.72 free-electron masses binds it by under 0.01 eV. No positive state was found to be stable in the gap.", "Counting from the valence-band top, the study from r²SCAN's energies, in the same gap, has (0/−1) shallow, under 0.01 eV from the valence-band top by a hydrogen-like model.", "At a charge of −1, it has 6 N at 2.31 to 2.35 Å, where Mg had 6 N at 2.29 Å.", "In HSE06 some of the charge is in a band at a charge of 0, so that state is left out.", "These further numbers aren't settled. A state at a charge of 0 isn't counted, since some of the charge is in a band. If it is counted, then by HSE06's own states, at 0 and −1, (0/−1) lies 0.09 eV above the valence-band top. The energy of so spread a hole depends on the cell. At its one k-point, the perfect crystal's highest filled level lies 0.17 eV below the valence-band top, and the hole gains up to 0.19 eV by exchange with itself.", "The remaining notes are on the crystal's structure and ground state.", "The crystal lies 11 meV per atom above another structure of this formula, one from the Materials Project in space group I4_1/amd."], "on_the_method": {"known_error": "Only two deep acceptors' levels were checked, which were 0.06 and 0.13 eV deeper than measured."}}, "run_times": {"this_property": ["Our DFT code, r²SCAN single point (4 atoms, 196 k-points): 5 s on 4 vCPUs (AMD EPYC).", "Our DFT code, HSE06 single point with band energies (4 atoms, 432 k-points, bands at 2 k-points): 21 s on 16 vCPUs (AMD EPYC).", "Our DFT code, r²SCAN single point with band energies (4 atoms, 500 k-points, bands at 4 k-points): 5 s on 4 vCPUs (AMD EPYC).", "Our DFT code, r²SCAN DFPT Γ-point phonons, permittivity and Born charges with their ground state (4 atoms, 338 k-points, further k-points of its own for the field's response): 26 s on 4 vCPUs (AMD EPYC).", "pydefect, finite-size charge corrections, 10 runs: 2 s each on 4 vCPUs, summing to 20 s.", "Its runs, timed or not, include those on the perfect crystal, and the semilocal search for the defect's structures."]}}